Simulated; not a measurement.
{"formula": "CsCaCuH4", "space_group": "P2_1/m", "property": "refractive index and optical absorption", "method": {"name": "r²SCAN by independent particles, moved to HSE06's gap, without excitons, local fields, phonons or spin–orbit coupling", "program": "dft", "known_error": "In our tests on 54 crystals with direct gaps over 1.2 eV, it missed the refractive index measured below the gap by 3% on average, while Abbe numbers were about a quarter too high, and absorption near the edge was often only half the measured."}, "notes": ["The onsets share the error of HSE06's gap. In our tests on 80 compounds of Cu or Ag, HSE06 missed the measured gap by 0.35 eV on average, and was usually too narrow.", "Coordinates of k are in the reciprocal axes of the conventional cell.", "The remaining notes are on the crystal's structure and ground state.", "The gap in r²SCAN is typically 20 to 30% too narrow, by our tests."], "structure": {"cell": {"a": 5.255, "b": 5.468, "c": 8.066, "beta": 98.73}, "sites": [["Cs", "2e", 0.2436, 0.25, 0.4047], ["Ca", "2e", 0.7178, 0.25, 0.9823], ["Cu", "2e", 0.1932, 0.25, 0.8323], ["H", "2e", 0.1871, 0.25, 0.0323], ["H", "2e", 0.9049, 0.25, 0.7314], ["H", "4f", 0.3673, 0.0154, 0.7985]], "relaxed_in": "r²SCAN", "starting_structure": "a guess, made by putting other elements into another crystal's structure, and relaxing or resizing it with learned potentials"}, "values": {"refractive_index_at_long_wavelengths": 1.94, "electronic_permittivity": 3.76, "refractive_index_at_589_nm": 2.02, "refractive_index_at_589_nm_by_polarisation": {"at 27° from c": 2.0, "along b": 2.03, "at 19° from a": 2.03}, "birefringence_at_long_wavelengths": 0.027, "birefringence_at_589_nm": 0.037, "abbe_number": 15, "onset_of_direct_absorption_at_1_per_μm_eV": 3.8, "onset_above_band_gap_eV": 0.37, "onset_of_direct_absorption_at_10_per_μm_eV": 4.12, "direct_absorption_at_589_nm_per_μm": 0, "efficiency_of_an_ideal_solar_cell_0.5_μm_thick_by_direct_absorption_percent": 0.2}, "ground_state": {"method": "r²SCAN", "program": "dft", "energy_above_hull_meV_per_atom": 0, "magnetic_order": "none"}, "notes_on_the_results": {"notes": ["Every transition is moved up by 0.91 eV, which makes the least direct gap 3.79 eV, as in HSE06. The band gap in HSE06 is 3.42 eV, and without phonons nothing is absorbed between the two.", "The transition across r²SCAN's least direct gap, at a point near k = (0, 0.06, 0), is weak: its Kane energy 2|p|²/m is 0.28 eV, as a mean over polarisations. The first transition at that point whose mean Kane energy is 1 eV or more lies 1.16 eV higher.", "Some polarisation reaches 1 per μm at 3.79 eV, and at 3.97 eV all of them do, a spread of 0.18 eV. The first polarisation lies along b and the last at 39° from c, 90° apart.", "Up to 11 eV, the mean ε₂, smoothed by 0.1 eV, has peaks of 5.0 at 4.6 eV and 3.3 at 8.8 eV."]}, "run_times": {"this_property": ["HSE06 single point with band energies (14 atoms, 54 k-points, bands at 7 k-points): 15 s on 16 vCPUs (AMD EPYC).", "r²SCAN single point with independent-particle optics (14 atoms, 80 k-points, 40-point k-mesh for the optics, 99 bands, k·p interpolation between the k-points): 46 s on 4 vCPUs (AMD EPYC).", "r²SCAN single point with independent-particle optics (14 atoms, 80 k-points, 1 k-point for the optics, 34 empty bands): 14 s on 4 vCPUs (AMD EPYC).", "Together these used 8.0 vCPU-minutes."]}}